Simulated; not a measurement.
{"formula": "Ba8As5Br", "space_group": "I-4", "property": "effective masses", "method": {"name": "r²SCAN+rVV10 without spin–orbit coupling or phonons, as the bare bands' conductivity masses, averaged over each edge's carriers at 300 K", "program": "The DFT code and BoltzTraP2 26.3.1", "known_error": "In our tests against HSE06 with spin–orbit coupling, r²SCAN's mean masses were 8% off for the electrons of 12 semiconductors and 13% off for the holes of nine, which were mostly too light."}, "notes": ["A carrier's mass is the harmonic mean over directions.", "The distance to the next band is the least at one k-point, among the states within 0.1 eV of the edge.", "The remaining notes are on the crystal's structure and ground state.", "The gap in r²SCAN+rVV10 is typically 20 to 30% too narrow, by our tests."], "values": {"electron_mass_mₑ": 0.61, "electron_masses_by_direction_mₑ": {"in the ab plane": 1.1, "along c": 0.32}, "electron_density_of_states_mass_mₑ": 0.73, "effective_density_of_conduction_states_at_300_K_per_cm3": 1.6e+19, "conduction_bottom_at": "Γ", "distance_to_the_next_conduction_band_eV": 0.03, "hole_mass_mₑ": 1.0, "hole_masses_by_direction_mₑ": {"in the ab plane": 1.4, "along c": 0.71}, "hole_density_of_states_mass_mₑ": 1.4, "effective_density_of_valence_states_at_300_K_per_cm3": 4e+19, "valence_top_at": "Γ", "distance_to_the_next_valence_band_eV": 0.0}, "structure": {"cell": {"a": 9.96, "c": 9.918}, "sites": [["Ba", "8g", 0.0679, 0.3122, 0.9346], ["Ba", "8g", 0.0768, 0.1695, 0.3076], ["As", "2a", 0, 0, 0], ["As", "8g", 0.1305, 0.2461, 0.6229], ["Br", "2c", 0, 0.5, 0.25]], "relaxed_in": "r²SCAN+rVV10", "starting_structure": "a calculated one, made by putting other elements into a structure from the Materials Project or the Crystallography Open Database and relaxing it with the learned potential PET-OMat"}, "ground_state": {"method": "r²SCAN+rVV10", "program": "dft", "energy_above_hull_meV_per_atom": 0, "magnetic_order": "none"}, "run_times": {"this_property": ["r²SCAN+rVV10 single point with band energies, 6 runs (14 atoms, 3×3×3 k-mesh): from 11 s (bands at 20 k-points) to 58 s (bands at 320 k-points) on 16 vCPUs, summing to 3.5 min.", "BoltzTraP2, band interpolation and Boltzmann transport (14 atoms, 7 bands, 523 irreducible k-points): 11 s on 4 vCPUs (AMD EPYC).", "Together these used 57 vCPU-minutes."]}}